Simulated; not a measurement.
{"formula": "La2AgCuO2Se2", "space_group": "P-4m2", "property": "band gap under pressure", "method": {"name": "r²SCAN, from cells of slightly less and more volume with the shape and atoms relaxed, at 0 K", "program": "dft", "known_error": "In our tests of r²SCAN on nine mostly stiff crystals without moments, the gap's dE/d ln V was on average 1.0 eV from the measured one and its dE/dP 7 meV per GPa, though a soft crystal's error per GPa can be many times that."}, "notes": ["The remaining notes are on the crystal's structure and ground state.", "r²SCAN binds monovalent Cu in oxides too weakly against divalent Cu and the metal, by about 0.1 eV for each Cu atom in our test against measurement. So it makes Cu₂O unstable against CuO and Cu, though the real one is stable.", "r²SCAN puts Cu's and Ag's filled d levels too high, so such a compound's gap is typically 0.6 to 1.1 eV too narrow, and can close."], "caution": "Some of these results are doubtful; see the notes after them.", "values": {"gap_slope_with_pressure_meV_per_GPa": 47.0, "gap_slope_with_log_volume_eV": -3.53, "least_direct_gap_slope_with_log_volume_eV": -3.53, "hydrostatic_bulk_modulus_GPa": 75.0}, "structure": {"cell": {"a": 4.096, "c": 9.142}, "sites": [["Ag", "1a", 0, 0, 0], ["La", "2g", 0, 0.5, 0.3664], ["Cu", "1b", 0.5, 0.5, 0], ["O", "1c", 0.5, 0.5, 0.5], ["O", "1d", 0, 0, 0.5], ["Se", "2g", 0, 0.5, 0.8163]], "relaxed_in": "r²SCAN", "starting_structure": "a calculated one from the Open Quantum Materials Database"}, "ground_state": {"method": "r²SCAN", "program": "dft", "energy_above_hull_meV_per_atom": 29, "band_gap_eV": 1.73, "magnetic_order": "none"}, "notes_on_the_results": {"notes": ["With 2% less and more volume (steps of 0.02 in ln V), and the shape and atoms relaxed, the pressure changes by +1.57 and −1.43 GPa, which is a bulk modulus of 75.0 GPa. Each 1% of volume changes a by 0.22% and c by 0.55%.", "The r²SCAN gap changes by +70 meV when squeezed and by −71 meV when stretched, so dE/d ln V is −3.53 eV and dE/dP is 47.0 meV per GPa.", "The gap stays direct, so the least direct gap has nearly the same slope.", "A small strain leads to a lower energy, so the structure may be unstable, and these results are for it with its symmetry kept."]}, "run_times": {"this_property": ["r²SCAN relaxation in a fixed cell, 5 runs (8 atoms, 256 k-points): from 25 s (2 steps) to 32 s (3 steps) on 4 vCPUs (AMD EPYC), summing to 2.5 min.", "r²SCAN single point with band energies, 3 runs (8 atoms, 64 k-points, bands at 24 k-points): 9 to 14 s each on 4 vCPUs (AMD EPYC), summing to 34 s.", "Together these used 12 vCPU-minutes."]}}